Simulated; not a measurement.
{"formula": "ZnSnAs2", "space_group": "I-42d", "property": "surface energy and band edges", "of": {"face": "(1 0 1)", "terminations": ["As, with Zn at 0.65 Å beneath it as cut", "Zn, with As at 0.53 Å beneath it as cut"]}, "method": {"name": "r²SCAN+rVV10 on a slab, with HSE06 for the band edges that are marked so", "program": "dft", "known_error": "We haven't tested such a face's values against measurement."}, "notes": ["The surface stress is rough: in our test on one face of a metal, it went from 0.8 to 1.9 N/m with the mesh and the thickness.", "The cut breaks 7.8 Zn–As (2.45 Å) and 2.6 Sn–As (2.61 Å) bonds per nm², for the two new faces together.", "The slab's two sides differ, so its energy and stress are their means, and any pair of numbers is in the order of the terminations.", "The slab is bare and stoichiometric. A learned potential (PET-OMat) chose its cut and starting positions, from which r²SCAN+rVV10 relaxed it, with its middle held. A reconstruction may have been missed.", "The remaining notes are on the crystal's structure and ground state.", "The ground state's two gaps alone don't show whether spin–orbit coupling has inverted the bands."], "caution": "Some of these results are doubtful; see the notes after them.", "values": {"mean_surface_energy_J_per_m2": 0.95, "ionisation_energy_eV": null, "electron_affinity_eV": null, "mean_tensile_surface_stress_averaged_over_directions_N_per_m": 1.2, "outer_atoms_move_out_from_slab_middle_A": [{"As": -0.07}, {"Zn": -0.91}]}, "structure": {"cell": {"a": 5.84, "c": 11.715}, "sites": [["Zn", "4a", 0, 0, 0], ["Sn", "4b", 0, 0, 0.5], ["As", "8d", 0.2262, 0.25, 0.125]], "relaxed_in": "r²SCAN+rVV10", "starting_structure": "a measured one from the Crystallography Open Database", "slab": {"atoms": 32, "thickness_A": 20.9, "surface_cell": {"a": 5.84, "b": 7.17, "gamma": 114.0}}}, "ground_state": {"method": "r²SCAN+rVV10", "program": "dft", "energy_above_hull_meV_per_atom": 0, "magnetic_order": "none"}, "notes_on_the_results": {"notes": ["Once relaxed, the slab seems to have an electric field inside, which tilts its levels from one face to the other. So its levels are unreliable, and aren't given as values.", "Relaxing forms new As–As bonds of 2.64 Å.", "It moves Zn atoms by up to 1.0 Å, so the values are of a face that has rearranged, and may no longer end as it was cut.", "The slab has no gap, because its faces have states of their own or charge passes between them. Moments or a larger reconstruction could open a gap and lower the energy.", "The surface stress isn't converged with thickness: a thinner slab gives 0.9 N/m.", "The values leave out spin–orbit coupling, which takes the crystal's gap from 0.37 to 0.27 eV, and can move both band edges. If it inverts the bands, the real face may have states that cross the gap.", "Another cut of this face gives 0.93 J/m², as the mean of its two sides.", "Another cut of this face gives 0.85 J/m².", "The remaining notes are on the crystal's structure and ground state.", "In r²SCAN+rVV10, a gap as narrow as this crystal's is often half the real one, or less."]}, "run_times": {"this_property": ["The learned potential PET-OMat, first guess at the structure, which DFT may not use (8 atoms): 7 s on 4 vCPUs (Intel Xeon).", "The learned potential PET-OMat, screening and relaxations of candidate slabs, 4 runs (at most 128 atoms): from 26 s (1 face) to 2.6 min (13 faces) on 16 vCPUs, summing to 4.7 min.", "r²SCAN+rVV10 relaxation in a fixed cell, 12 runs (cell with vacuum): from 1.9 min (24 atoms, 16 k-points, 4 steps) to 63 min (64 atoms, 21 k-points, 5 steps) on 16 vCPUs, summing to 3.0 h.", "r²SCAN+rVV10 single point, 19 runs: from 27 s (24 atoms, 12 k-points, cell with vacuum) to 12 min (48 atoms, 50 k-points, cell with vacuum) on 16 vCPUs, summing to 51 min.", "r²SCAN+rVV10 single point, 4 runs: from 35 s (16 atoms, 105 k-points) to 2.2 min (24 atoms, 9 k-points, cell with vacuum) on 4 vCPUs, summing to 4.4 min.", "r²SCAN+rVV10 single point, 2 runs (64 atoms, 50 k-points, cell with vacuum): 6.9 to 7.7 min each on 32 vCPUs (AMD EPYC).", "r²SCAN+rVV10 single point with band energies, 3 runs (cell with vacuum): from 3.1 min (40 atoms, 16 k-points, bands at 20 k-points) to 11 min (64 atoms, 15 k-points, bands at 18 k-points) on 16 vCPUs (AMD EPYC), summing to 23 min.", "r²SCAN+rVV10 single point with band energies, 2 runs (8 atoms, bands at 1 k-point): 9 s (75 k-points) and 10 s (5×5×5 k-mesh) on 4 vCPUs (AMD EPYC).", "r²SCAN+rVV10 single point with band energies (64 atoms, 50 k-points, bands at 22 k-points, cell with vacuum): 44 min on 32 vCPUs (Intel Xeon).", "HSE06 single point with band energies (8 atoms, 75 k-points, bands at 2 k-points): 48 s on 16 vCPUs (Intel Xeon).", "HSE06 single point, 3 runs (cell with vacuum): from 6.6 min (24 atoms, 12 k-points) to 55 min (48 atoms, 6 k-points) on 16 vCPUs (AMD EPYC), summing to 69 min.", "HSE06 single point, 2 runs (48 atoms, cell with vacuum): 72 min (8 k-points) and 77 min (6 k-points) on 32 vCPUs (Intel Xeon).", "Together these used 199 vCPU-hours.", "These runs were for 5 cuts of its faces together."]}}